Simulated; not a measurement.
{"formula": "Ca6Ge2N", "space_group": "Fm-3m", "property": "Bader charges", "method": {"name": "r²SCAN, with Bader's analysis of the density", "program": "our DFT code", "known_error": "In our tests on over 100 crystals, our DFT code's and VASP's mean charges of an element differed by 0.01 e in the median, and by about 0.3 e at most, in perchlorates, where our DFT code's match a calculation with all the electrons."}, "notes": ["A Bader charge is not an oxidation state: in a salt it's usually smaller, and in an alloy it also counts how the atoms share the space.", "Our own script averages the atoms' charges, and gives any maximum of the density on a bond between two like atoms of a non-metal or metalloid to those atoms.", "The remaining notes are on the crystal's structure and ground state.", "r²SCAN can choose the wrong magnetic order, or give one to a crystal that really has none."], "caution": "The crystal's structure or ground state is in some doubt; see the notes after the results.", "values": {"mean_charges_e": {"Ca": 1.27, "Ge": -2.56, "N": -2.0}, "mean_basin_volumes_Å3": {"Ca": 16.0, "Ge": 51.1, "N": 17.5}, "electrons_outside_the_atoms_per_formula_unit": 0.52}, "structure": {"cell": {"a": 9.628}, "sites": [["Ca", "24e", 0.241, 0, 0], ["Ge", "8c", 0.25, 0.25, 0.25], ["N", "4a", 0, 0, 0]], "relaxed_in": "r²SCAN", "starting_structure": "a calculated one from the Alexandria database"}, "ground_state": {"method": "r²SCAN", "program": "our DFT code", "energy_above_hull_meV_per_atom": 30, "magnetic_order": "ferromagnetic", "kind_of_order_is_decided_in_this_method": false}, "notes_on_the_results": {"notes": ["The density has maxima away from the nuclei, whose 0.52 electrons per formula unit belong to no atom.", "The basins leave out 3% of the cell, where the density is under 0.001 electrons per bohr³ or belongs to no atom.", "The remaining notes are on the crystal's structure and ground state.", "The crystal lies 30 meV per atom above another structure of this formula, one from Alexandria in space group P2_1/c.", "In r²SCAN, a gap as narrow as this crystal's is often half the real one, or less."]}, "run_times": {"this_property": ["Our DFT code, r²SCAN single point with Bader charges (9 atoms, 432 k-points, spin-polarised): 17 s on 4 vCPUs (AMD EPYC)."]}}